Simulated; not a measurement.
{"formula": "Cs2HfF6", "space_group": "P-3m1", "property": "the electronic and static permittivities, Born charges and optical vibrations at Γ", "method": {"name": "the dielectric response, starting from the crystal as relaxed in r²SCAN", "program": "our DFT code", "run_in": "r²SCAN", "as_run": ["Our DFT code calculated the response to a field and the vibrations at Γ by perturbation theory in r²SCAN, for the relaxed crystal."], "by_quantity": ["birefringence: r²SCAN, of the electrons alone, at long wavelengths; in size", "refractive index: r²SCAN, of the electrons alone, at long wavelengths"], "in_general": "Perturbation theory gives the electronic permittivity and, except in most magnets, the Born charges. Where it can't take the ground state's functional, another stands in. Harmonic vibrations give the ions' part. Against measurements, r²SCAN's electronic permittivity was typically 5% off (HSE06's 2%), at worst 31% high or 66% low, and the top frequency 3%. Across 120 crystals, r²SCAN's static permittivity was typically 4% off below 20, and 21% above. Our DFT code gives the electrons' response and force constants. A repeat uses VASP. Our own scripts take slopes where runs give only forces or Berry phases, impose symmetry and sum rules, find the modes, and apply Gonze and Lee's formulas."}, "notes": ["Our DFT code calculated the response to a field and the vibrations at Γ by perturbation theory in r²SCAN, for the relaxed crystal."], "values": {"electronic_permittivity": 2.23, "static_permittivity": 7.3, "refractive_index": 1.494, "birefringence": 0.023, "lowest_optical_vibration_at_Γ_in_cm⁻¹": 56, "highest_vibration_at_Γ_without_the_longitudinal_shift_in_cm⁻¹": 581, "highest_vibration_at_Γ_with_the_longitudinal_shift_in_cm⁻¹": 581}, "structure": {"cell": {"a": 6.382, "c": 4.986}, "sites": [["Cs", "2d", "1/3", "2/3", 0.3032], ["Hf", "1a", 0, 0, 0], ["F", "6i", 0.1513, 0.8487, 0.7779]], "relaxed_in": "r²SCAN", "starting_structure": "a measured one from the Crystallography Open Database"}, "notes_on_the_results": {"notes": ["Electronic permittivity ε∞, with the ions held: 2.26 in the plane of a and b and 2.19 along c, with a mean of 2.23. Well below the gap and above the vibrations, the mean gives a refractive index of 1.494, and the birefringence is 0.023, with the lower index for a field along c.", "Born charges in e, as means over directions: Cs +1.36, Hf +4.38, F −1.18 (principal values −1.86, −0.90 and −0.78).", "Static permittivity, with the ions free and the cell held: 7.20 in the plane of a and b and 7.49 along c, with a mean of 7.30. Of the 5.07 that the ions add to the mean, 2.18 comes from the vibration at 79 cm⁻¹ (kinetic energy 52% Cs, 25% Hf and 23% F), 1.07 from that at 65 cm⁻¹ (52% Cs, 30% Hf and 18% F) and 0.72 from that at 198 cm⁻¹ (73% F and 27% Hf). The polar vibrations' mean frequency, weighted by what each adds and taken over inverse squares, is 89 cm⁻¹.", "Optical vibrations at Γ, without the longitudinal shift, in cm⁻¹: 56, 65*, 67 (×2), 72, 77 (×2), 79* (×2), 136* (×2), 154, 162*, 198* (×2), 233 (×2), 244, 463*, 469* (×2), 477 (×2), 581. Those marked * are infrared-active. The lowest one's kinetic energy is 100% Cs, and the highest one's 100% F. With the field that a long polar wave brings, the polar vibrations reach 532 cm⁻¹ at most, so the highest frequency is still the 581 of one that isn't polar."]}, "run_times": {"this_calculation": ["Our DFT code, r²SCAN DFPT Γ-point phonons, permittivity and Born charges with their ground state (9 atoms, 60 k-points): 78 s on 16 vCPUs (Intel Xeon)."]}}